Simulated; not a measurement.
{"formula": "Sb2O3", "space_group": "Pccn", "property": "dielectric response", "method": {"name": "r²SCAN perturbation theory, at 0 K", "program": "dft", "known_error": "In our tests against measurements, in r²SCAN, electronic permittivities of main-group and closed-shell compounds were typically 4% too high (65 crystals)."}, "notes": ["The indices and the reflectance, at normal incidence, hold well below the gap and above the vibrations, and the polarisability is by Clausius and Mossotti's relation. A single permittivity is a mean over directions, and the single index and the reflectance follow from the mean electronic permittivity. The principal indices are listed lowest first, and the birefringence is their spread.", "Tensors have x along a and y in the plane of a and b, and a Born tensor is that of the atom at its site's listed position, with a row for each direction of the field. An element's sites are numbered in the structure's order.", "The listed frequencies are harmonic, at Γ and transverse, with each degenerate set given once. Stability away from Γ wasn't calculated.", "The values leave out spin–orbit coupling.", "The remaining notes are on the crystal's structure and ground state.", "The gap in r²SCAN is typically 20 to 30% too narrow, by our tests."], "caution": "Some of these results are doubtful; see the notes after them.", "structure": {"cell": {"a": 5.029, "b": 12.519, "c": 5.438}, "sites": [["Sb", "8e", 0.0465, 0.1274, 0.1786], ["O", "4c", 0.25, 0.25, 0.5247], ["O", "8e", 0.152, 0.0592, 0.8567]], "relaxed_in": "r²SCAN", "starting_structure": "a measured one from the Crystallography Open Database"}, "values": {"static_permittivity": null, "electronic_permittivity": 4.77, "ionic_permittivity": null, "refractive_index": 2.18, "principal_refractive_indices": [2.061, 2.232, 2.257], "birefringence": 0.197, "reflectance_below_the_gap": 0.138, "electronic_polarisability_Å3_per_formula_unit": 11.4, "static_permittivity_tensor": null, "electronic_permittivity_tensor": [[4.25, 0, 0], [0, 5.1, 0], [0, 0, 4.98]], "born_charges_e": [{"site": "Sb", "mean": 3.67, "tensor": [[2.95, 0.75, 0.09], [0.92, 4.28, -0.05], [0.41, -0.04, 3.77]]}, {"site": "O1", "mean": -2.59, "tensor": [[-1.83, 0.73, 0], [1.33, -3.62, 0], [0, 0, -2.33]]}, {"site": "O2", "mean": -2.37, "tensor": [[-2.03, -0.76, 0.61], [-0.77, -2.47, -0.24], [1.45, -0.04, -2.61]]}], "infrared_active_frequencies_cm-1": [9, 54, 96, 122, 139, 179, 184, 207, 236, 269, 294, 324, 389, 429, 531, 531, 572, 576, 666, 679], "permittivity_that_each_adds": null, "other_optical_frequencies_cm-1": [22, 45, 70, 74, 100, 103, 104, 116, 130, 144, 145, 147, 148, 183, 193, 202, 213, 224, 259, 270, 279, 292, 302, 442, 467, 489, 493, 497, 504, 528, 588, 588, 603, 627, 670, 677, 715], "highest_polar_longitudinal_frequency_cm-1": 714}, "measured": ["The measured highest Raman-active phonon that isn't an LO mode is 683 cm⁻¹, by Raman scattering (Sans et al., 2021).", "The measured refractive index is 2.18, for visible light polarised along a (quoted by the Handbook of Mineralogy). In this crystal's measurements the axes have been renamed where needed, so that they should be the calculated cell's. The papers may name them otherwise.", "The measured refractive index is 2.35, for visible light polarised along b (quoted by the Handbook of Mineralogy). In this crystal's measurements the axes have been renamed where needed, so that they should be the calculated cell's. The papers may name them otherwise.", "A measured frequency includes anharmonicity, which a harmonic one leaves out, and a mode that the measurement doesn't see can lie higher.", "An index that is measured with visible or near-infrared light lies above its long-wavelength limit, and the more so the nearer the light is to the gap.", "Measured: refractive index 2.35 (orthorhombic, at 589 nm).", "Measured: refractive index 2.35 (valentinite, at 589 nm, anisotropic crystal).", "Measured: size of the birefringence 0.17 (valentinite, single crystal)."], "ground_state": {"method": "r²SCAN", "program": "dft", "energy_above_hull_meV_per_atom": 0, "magnetic_order": "none"}, "notes_on_the_results": {"notes": ["The static permittivity is too unsure to count as a result. A polar vibration, at 9 cm⁻¹, is too near zero to tell whether the crystal would distort, since for such a vibration a real frequency under 20 cm⁻¹ can't be told from an imaginary one. As calculated, the static permittivity would be 13.4 along a, 1036 along b and 13.1 along c, with a mean of 354. The polar vibrations' mean frequency, weighted by what each adds and taken over inverse squares, is only roughly 9 cm⁻¹.", "The lowest optical vibration's kinetic energy is 79% Sb and 21% O, and the highest one's 95% O.", "The structure's symmetry forbids piezoelectricity.", "The remaining notes are on the crystal's structure and ground state.", "The crystal's relaxation moved far from the starting structure."]}, "run_times": {"this_property": ["r²SCAN DFPT Γ-point phonons, permittivity and Born charges with their ground state (20 atoms, 48 k-points, further k-points of its own for the field's response): 69 s on 16 vCPUs (AMD EPYC).", "r²SCAN DFPT Γ-point phonons with their ground state (20 atoms, 160 k-points): 1.7 min on 16 vCPUs (AMD EPYC).", "Together these used 45 vCPU-minutes."]}}